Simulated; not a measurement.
{"formula": "Hf4AuInC2", "space_group": "P-6m2", "property": "Bader charges", "method": {"name": "r²SCAN, with Bader's analysis of the density", "program": "our DFT code", "known_error": "In our tests on over 100 crystals, our DFT code's and VASP's mean charges of an element differed by 0.01 e in the median, and by about 0.3 e at most, in perchlorates, where our DFT code's match a calculation with all the electrons."}, "notes": ["Sites are numbered by element in the order of the structure's list, and are given only where an element's atoms differ by 0.05 e or more.", "A Bader charge is not an oxidation state: in a salt it's usually smaller, and in an alloy it also counts how the atoms share the space.", "Our own script averages the atoms' charges, and gives any maximum of the density on a bond between two like atoms of a non-metal or metalloid to those atoms.", "Electrons between the atoms, as in an electride, count as an atom's unless the density has a maximum there.", "The values leave out spin–orbit coupling."], "structure": {"cell": {"a": 3.296, "c": 14.435}, "sites": [["Hf", "2g", 0, 0, 0.328], ["Hf", "2h", "1/3", "2/3", 0.1547], ["Au", "1a", 0, 0, 0], ["In", "1d", "1/3", "2/3", 0.5], ["C", "2i", "2/3", "1/3", 0.2438]], "relaxed_in": "r²SCAN", "starting_structure": "a calculated one from the Open Quantum Materials Database"}, "values": {"mean_charges_e": {"Hf": 1.71, "Au": -1.37, "In": -0.94, "C": -2.27}, "charges_of_unlike_sites_e": {"Hf1": 1.63, "Hf2": 1.79}, "mean_basin_volumes_Å3": {"Hf": 13.6, "Au": 25.8, "In": 27.4, "C": 14.1}}, "ground_state": {"method": "r²SCAN", "program": "our DFT code", "energy_above_hull_meV_per_atom": 55, "magnetic_order": "none"}, "run_times": {"this_property": ["Our DFT code, r²SCAN single point with Bader charges (8 atoms, 900 k-points): 39 s on 4 vCPUs (AMD EPYC)."]}}